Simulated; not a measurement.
{"subject": "Diffusion of one Co adatom on Mo(110) with Pd in a quarter of its top layer", "series": ["Adatoms on Mo(110) with Pd in a quarter of its top layer, in which the adatom changes", "Co adatoms on Mo(110), with a solute in a quarter of its top layer, in which the solute changes"], "substrate": "The cell has Mo₆₀Pd₄ and one adatom, in 10.89 × 10.89 Å at 109°, and is 22.2 Å high. It was cut from the bcc crystal (a = 3.143 Å in r²SCAN+rVV10), with close-packed rows along x, and its lowest 32 atoms are held. The added element's arrangement is a chosen model, p(2×2), and wasn't compared with others, such as mixed, clustered or misfitted ones. The clean slab was relaxed in each semilocal method, also from one random shake, which found nothing lower by over 0.02 eV. No other reconstruction was tried, whatever the real face does.", "method": {"r²SCAN+rVV10": "Plane-wave PAW in the DFT code, with a cutoff of 510 eV (the middle of a smooth one), 3 × 3 k-points centred on Γ, Gaussian smearing of 0.15 eV extrapolated to zero, and a dipole correction. Spin is collinear, with a free moment. Each site and saddle is converged to 0.03 eV/Å on DFT's own forces, and each saddle's DFT curvature along its path is negative or nearly zero, unless a doubt says otherwise. Forces had an SCF tolerance of 1e-6 eV an atom, which is looser than the default. Each energy had the default, and the program's search for lower electronic states.", "PBEsol": "Converged in the same way at its own lattice constant (-0.4%), with a cutoff of 420 eV. r²SCAN+rVV10's points didn't give its barriers, so it had a search of its own, from those paths.", "RPBE": "Converged in the same way at its own lattice constant (+1.0%), with a cutoff of 420 eV. r²SCAN+rVV10's points didn't give its barriers, so it had a search of its own, from those paths.", "search": "The learned potential PET-OMat-S v1.0.0, corrected to this case's 33 r²SCAN+rVV10 points, proposed the structures. From 14 unlike places it found 2 sites and traced 5 paths between sites, and 5 exchanges with one surface atom, of which DFT followed the lowest if it came within about 0.6 eV of the hops. Every energy here is DFT's, but which sites a saddle joins, and the stability of each point in other directions, rest on that corrected potential.", "left_out": "The energies have no zero-point or thermal part, and no spin–orbit coupling. The cell is neutral, and the surface has no defects but those named."}, "known_errors": ["No measurement on a strained, capped, alloyed or partly covered metal was compared. Against 87 measured barriers on flat faces, mostly of metals, r²SCAN+rVV10's median error is 26% (0.08 eV), more often too high than too low, which misses our mark of 20%. Between cases that share an adatom or a substrate and differ by over 0.1 eV, it has the right order in 169 of 186 pairs, with a mean error of 47% of the mean difference. The measurements have errors too, and those of different laboratories sometimes differ severalfold. On the 67 that all three have, the median errors are 25% in r²SCAN+rVV10, 26% in PBEsol and 19% in RPBE.", "Against 26 measured adsorption energies of metal atoms, nearly all on metals, r²SCAN+rVV10's median error is 26% (0.53 eV; always guessing the measured median gives 15%), and it binds too strongly in 21. That misses our mark of 10%.", "A harder search from other starts, begun on another potential, was made for 24 random cases of this sort. It changed none of 31 barriers by over 0.03 eV, and 2 more had a value in only one of the searches. Rearranged structures are only met by chance, and it met one over 0.1 eV below the usual search's lowest in 1 of those cases. In one its lowest site was 1.6 eV (20%) higher.", "In 15 random cases on flat metals, two more layers with a finer k-mesh and more vacuum changed barriers by a mean of 0.01 eV (2% of their mean size) and at most 0.03 eV, and adsorption energies by a mean of 0.04 eV (1% or less of their mean size) and at most 0.14 eV. In 1 case the larger cell gave no barrier. In one more the two cells' lowest sites were unlike structures, 2.8 eV apart.", "In 11 random cases on flat metals, a wider cell changed barriers by a mean of 0.01 eV (3% of their mean size) and at most 0.07 eV, and adsorption energies by a mean of 0.04 eV (1% of their mean size) and at most 0.11 eV. In one more the two cells' lowest sites were unlike structures, 1.1 eV apart."], "meanings": "An adsorption energy is from the clean slab and the free atom, and is negative where the atom binds. A barrier for hopping is the highest saddle on the lowest route that was found from the adatom's lowest site to a copy of it, less that site's energy. A structure counts as rearranged, and not as a site, if an atom of the slab has left its place, or if the adatom lies over 2 Å below where it would touch the slab from above (by covalent radii). In an exchange the adatom takes a surface atom's place, and that atom becomes the adatom. Its barrier also counts from the lowest site.", "energies_eV": {"barrier for hopping, in the easiest direction": {"r²SCAN+rVV10": 0.595, "PBEsol": 0.896, "RPBE": 0.813}, "barrier for exchange with a surface atom": {"r²SCAN+rVV10": 0.733, "PBEsol": 0.776, "RPBE": 0.65}, "adsorption energy": {"r²SCAN+rVV10": -4.169, "PBEsol": -5.121, "RPBE": -3.856}}, "agreement_between_methods": ["The barrier for hopping spans 0.301 eV among these 3 methods, or 39% of their mean size.", "The adsorption energy spans 1.265 eV among these 3 methods, or 29% of their mean size.", "Of the easiest hop and exchange, the easiest hop is lower in r²SCAN+rVV10, while exchange is lower in PBEsol and RPBE.", "They agree on the sign of each energy that more than one of them gives."], "rates_per_second": {"about": "At 25, 100, 250 and 400 °C, for crossing one copy of that saddle from the site that its barrier counts from, by transition-state theory with no tunnelling or recrossing. Every method takes r²SCAN+rVV10's prefactors, which treat the adatom alone, on a held slab, as a quantum harmonic oscillator. The prefactors haven't been checked against measurements, and an error of 0.1 eV in a barrier changes a rate 49-fold at 25 °C and 5.6-fold at 400 °C.", "hopping, in the easiest direction": {"prefactor": "3.1e12, 3.1e12, 3.0e12, 3.0e12 (from vibrations of 2.6, 5.0 and 5.3 THz at the site, and 4.0 and 5.5 THz across the saddle)", "r²SCAN+rVV10": "2.7e2, 2.8e4, 5.6e6, 1.1e8", "PBEsol": "2.2e-3, 2.4e0, 7.1e3, 6.0e5", "RPBE": "5.6e-2, 3.2e1, 4.5e4, 2.5e6", "fastest_over_slowest": "1.2e5, 1.2e4, 7.9e2, 1.8e2"}, "exchange with a surface atom": {"prefactor": "3.1e12, 3.1e12, 3.0e12, 3.0e12 (assumed to be that for hopping in the easiest direction, so these rates may be tenfold off or more)", "r²SCAN+rVV10": "1.3e0, 3.9e2, 2.6e5, 9.9e6", "PBEsol": "2.3e-1, 1.0e2, 1.0e5, 4.7e6", "RPBE": "3.2e1, 5.1e3, 1.7e6, 4.1e7", "fastest_over_slowest": "1.3e2, 50, 16, 8.8"}}, "routes_in_r²SCAN+rVV10": {"barrier for hopping, in the easiest direction": "Routes of this height span the whole plane. On the corrected potential one of them has 2 moves, of 2.6 and 2.9 Å, and advances by (1.8, -5.1) Å.", "barrier for exchange with a surface atom": "On the corrected potential the Pd atom that is pushed out ends 3.1 Å from where the adatom was."}, "sites_and_saddles_in_r²SCAN+rVV10": {"lowest site": {"place": "a long bridge (the lattice's own site)", "nearest_neighbours_A": "1 Mo at 2.39, 1 Pd at 2.44, 2 Mo at 2.66", "height_over_the_clean_slab's_outermost_atom_A": 1.55, "most_displaced_atom_of_the_slab": "Pd, by 0.30 Å", "adatom's_Bader_charge_e": -0.11, "adatom's_Hirshfeld_moment_muB": 1.99, "cell's_moment_muB": 2.14, "change_in_the_work_function_eV": -0.16, "atoms_around_the_adatom_A": "Co 0.00 0.00 0.00; Mo -0.97 -1.37 -1.69; Pd 1.12 1.58 -1.49; Mo -1.66 1.28 -1.63; Mo 1.77 -1.14 -1.63; Mo 0.03 0.04 -3.78; Mo -3.63 -1.25 -1.66; Mo 0.03 -3.84 -1.66"}, "saddle of the hop": {"energy_over_the_lowest_site_eV": 0.595, "place": "a short bridge", "nearest_neighbours_A": "1 Mo at 2.36, 1 Pd at 2.42", "height_over_the_clean_slab's_outermost_atom_A": 1.8, "most_displaced_atom_of_the_slab": "Pd, by 0.18 Å", "adatom's_Bader_charge_e": 0.04, "adatom's_Hirshfeld_moment_muB": 2.26, "cell's_moment_muB": 2.52, "change_in_the_work_function_eV": -0.26, "adatom's_rough_share_of_the_motion_along_the_path": 0.96, "atoms_around_the_adatom_A": "Co 0.00 0.00 0.00; Mo 0.50 -1.25 -1.94; Pd -0.47 1.52 -1.83; Mo -2.18 -1.17 -1.89; Mo 2.24 1.28 -1.91; Mo -3.18 1.31 -1.93; Mo 3.23 -1.21 -1.92"}, "saddle of the exchange": {"energy_over_the_lowest_site_eV": 0.733, "nearest_neighbours_A": "1 Mo at 2.39, 1 Pd at 2.42, 2 Mo at 2.50", "height_over_the_clean_slab's_outermost_atom_A": 1.28, "most_displaced_atom_of_the_slab": "Pd, by 1.60 Å, with its neighbours 1 Co at 2.42, 2 Mo at 2.61, 1 Mo at 2.66 Å", "adatom's_Bader_charge_e": -0.2, "adatom's_Hirshfeld_moment_muB": 1.82, "cell's_moment_muB": 1.83, "change_in_the_work_function_eV": 0.04, "adatom's_rough_share_of_the_motion_along_the_path": 0.4, "atoms_around_the_adatom_A": "Co 0.00 0.00 0.00; Mo -1.11 -1.57 -1.42; Pd 1.40 1.98 -0.03; Mo 1.69 -1.22 -1.39; Mo -1.71 1.19 -1.39; Mo -0.11 -0.15 -3.51; Mo -0.06 3.64 -1.40; Mo 3.46 1.15 -1.40"}, "end of the exchange": {"nearest_neighbours_A": "1 Pd at 2.46, 1 Mo at 2.53, 2 Mo at 2.60, 2 Mo at 2.67, 1 Mo at 2.71, 1 Mo at 2.96, 1 Mo at 2.97, 1 Mo at 2.99", "height_over_the_clean_slab's_outermost_atom_A": -0.18, "most_displaced_atom_of_the_slab": "Pd, by 2.21 Å, with its neighbours 1 Co at 2.46, 1 Mo at 2.57, 2 Mo at 2.73 Å", "place": "in the place of the atom that it pushed out", "adatom's_Bader_charge_e": -0.22, "adatom's_Hirshfeld_moment_muB": 1.82, "cell's_moment_muB": 2.43, "change_in_the_work_function_eV": -0.15, "atoms_around_the_adatom_A": "Co 0.00 0.00 0.00; Pd 0.94 1.33 1.85; Mo -0.83 -1.17 -2.08; Mo -2.60 0.10 0.05; Mo 0.96 -2.42 0.06; Mo -0.76 2.56 0.10; Mo 2.67 0.14 0.09; Mo 1.03 1.45 -2.05; Mo -1.67 1.39 -2.02; Mo 1.86 -1.11 -2.02; Mo -1.73 -2.44 0.03; Mo 2.01 2.84 0.06"}, "other site 1": {"energy_over_the_lowest_site_eV": 0.048, "place": "a long bridge (the lattice's own site)", "nearest_neighbours_A": "1 Mo at 2.35, 1 Mo at 2.36, 1 Mo at 2.70", "height_over_the_clean_slab's_outermost_atom_A": 1.59, "most_displaced_atom_of_the_slab": "Pd, by 0.16 Å", "adatom's_Bader_charge_e": -0.21, "adatom's_Hirshfeld_moment_muB": 1.82, "cell's_moment_muB": 1.63, "change_in_the_work_function_eV": -0.16, "atoms_around_the_adatom_A": "Co 0.00 0.00 0.00; Mo -0.82 -1.40 -1.71; Mo 1.04 1.24 -1.71; Mo -1.73 1.22 -1.68; Pd 1.88 -1.33 -1.43; Mo 0.14 -0.10 -3.78; Pd -3.54 -1.40 -1.60; Pd 0.14 3.81 -1.60"}}, "in_the_other_searches": {"PBEsol": {"lowest site": {"place": "0.2 Å from a long bridge (the lattice's own site)", "nearest_neighbours_A": "2 Mo at 2.30, 1 Mo at 2.57", "size_of_the_adatom's_moment_muB": 0.87}, "saddle of the easiest hop": {"place": "a short bridge", "nearest_neighbours_A": "1 Mo at 2.19, 1 Pd at 2.39", "size_of_the_adatom's_moment_muB": 1.57}}, "RPBE": {"lowest site": {"place": "0.2 Å from a long bridge (the lattice's own site)", "nearest_neighbours_A": "2 Mo at 2.37, 1 Mo at 2.65", "size_of_the_adatom's_moment_muB": 1.3}, "saddle of the easiest hop": {"place": "a short bridge", "nearest_neighbours_A": "1 Mo at 2.29, 1 Pd at 2.46", "size_of_the_adatom's_moment_muB": 1.95}}}, "clean_surface": {"work_function_eV": {"r²SCAN+rVV10": 4.67, "PBEsol": 4.67, "RPBE": 4.4}, "top_layer's_d_band_centre_from_the_Fermi_level_eV": {"r²SCAN+rVV10": {"Mo": -0.23, "Pd": -2.75}}}, "free_atom": {"moment_muB": {"r²SCAN+rVV10": 3.0, "PBEsol": 3.0, "RPBE": 3.0}}, "notes_on_the_results": {"doubts": ["The methods give the adatom unlike spins at its lowest site, with 2.0 μB in r²SCAN+rVV10, 0.9 μB in PBEsol and 1.3 μB in RPBE."]}, "run_times": ["r²SCAN+rVV10 relaxation of a bulk metal in the DFT code (1 atoms): 9 s on 8 vCPUs (AMD EPYC).", "r²SCAN+rVV10 relaxation of a clean slab (64 atoms): 507 s on 16 vCPUs (AMD EPYC).", "search for sites and paths on the learned potential PET-OMat-S v1.0.0 (65 atoms): 283 s on 8 vCPUs (AMD EPYC).", "r²SCAN+rVV10 single points that steer the search in the DFT code, 7 runs (65 atoms): 16 to 32 s each on one H100.", "search for sites and paths on the learned potential PET-OMat-S v1.0.0, corrected to the DFT points so far, 9 runs (65 atoms): 212 to 503 s each on 8 vCPUs (AMD EPYC, Intel Xeon).", "r²SCAN+rVV10 points that settle a minimum, and its search for lower states, in the DFT code, 3 runs (65 atoms): 42 to 56 s each on one H100.", "r²SCAN+rVV10 points that settle a saddle, and its search for lower states, in the DFT code, 3 runs (65 atoms): 60 to 67 s each on one H100.", "r²SCAN+rVV10 single point of a clean slab, with the search for lower states, in the DFT code (64 atoms): 37 s on one H100.", "r²SCAN+rVV10 states of a free atom in the DFT code (1 atoms): 152 s on 8 vCPUs (AMD EPYC).", "r²SCAN+rVV10 single points for the adatom's vibrations in the DFT code, 2 runs (65 atoms): 52 to 67 s each on one H100.", "PBEsol relaxation of a bulk metal in the DFT code (1 atoms): 7 s on 8 vCPUs (AMD EPYC).", "PBEsol relaxation of a clean slab, 2 runs (64 atoms): 37 to 362 s each on 16 vCPUs (AMD EPYC).", "PBEsol single point of a clean slab, with the search for lower states, in the DFT code (64 atoms): 513 s on 16 vCPUs (Intel Xeon).", "PBEsol states of a free atom in the DFT code (1 atoms): 26 s on 8 vCPUs (AMD EPYC).", "PBEsol points that settle a minimum, and its search for lower states, in the DFT code, 3 runs (65 atoms): 33 to 45 s each on one H100.", "PBEsol points that settle a saddle, and its search for lower states, in the DFT code, 2 runs (65 atoms): 43 to 49 s each on one H100.", "PBEsol single points that steer the search in the DFT code, 3 runs (65 atoms): 14 to 16 s each on one H100.", "RPBE relaxation of a bulk metal in the DFT code (1 atoms): 7 s on 8 vCPUs (AMD EPYC).", "RPBE relaxation of a clean slab, 2 runs (64 atoms): 53 to 408 s each on 16 vCPUs (AMD EPYC, Intel Xeon).", "RPBE single point of a clean slab, with the search for lower states, in the DFT code (64 atoms): 373 s on 16 vCPUs (AMD EPYC).", "RPBE states of a free atom in the DFT code (1 atoms): 30 s on 8 vCPUs (AMD EPYC).", "RPBE points that settle a minimum, and its search for lower states, in the DFT code, 3 runs (65 atoms): 34 to 52 s each on one H100.", "RPBE points that settle a saddle, and its search for lower states, in the DFT code, 2 runs (65 atoms): 38 to 50 s each on one H100.", "RPBE single points that steer the search in the DFT code, 4 runs (65 atoms): 12 to 19 s each on one H100."]}